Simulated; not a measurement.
{"formula": "K2LiAlP2", "space_group": "Ibam", "property": "point defect", "of": {"defect": "Li on K's site"}, "method": {"name": "r²SCAN supercell at one k-point, searched from several starting structures in PBEsol, corrected for its size, and set against HSE06's band edges", "program": "VASP 6.6.1, with our DFT code for the band edges and the permittivity, and pydefect 0.10.1 for the correction"}, "notes": ["Charges from +2 to −2 were calculated, in a supercell of 60 atoms whose images lie 12.1 Å apart. There, at one mean-value k-point, away from Γ, VASP relaxed 17 defect structures with PBEsol, and then, with r²SCAN, the best at each charge that the defect held. A relaxation stops, often at its first step in the second functional, once it is predicted to gain under 4 meV more in the first or 8 meV in the second, and that gain is counted. One that runs out of steps may have up to 50 meV left. The size correction (after Kumagai and Oba) uses a static permittivity of 8.3 to 11.1 by axis.", "The remaining notes are on the crystal's structure and ground state.", "The gap in r²SCAN is typically 20 to 30% too narrow, by our tests."], "caution": "Some of these results are doubtful; see the notes after them.", "structure": {"cell": {"a": 6.145, "b": 14.741, "c": 6.092}, "sites": [["K", "8j", 0.2265, 0.1741, 0], ["Li", "4a", 0, 0, 0.25], ["Al", "4b", 0.5, 0, 0.25], ["P", "8j", 0.2207, 0.4114, 0]], "relaxed_in": "r²SCAN", "starting_structure": "a calculated one from the Materials Project"}, "values": {"host_band_gap_eV": 2.64, "stable_charges": [0, -1], "transition_levels": [{"charges": "0/-1", "above_valence_band_eV": 2.5, "below_conduction_band_eV": 0.14}], "formation_energy_with_fermi_level_at_valence_band_top_eV": {"+2": 1.22, "0": 0.47, "-1": 2.98, "-2": 6.38}, "formation_energy_with_fermi_level_in_mid_gap_eV": 0.47, "growth_for_these_energies": {"favours_the_defect": "most", "chemical_potentials_from_elements_at_0_K_eV": {"Li": -0.4, "K": -0.19}, "in_equilibrium_with": ["solid Li₃AlP₂ from our own calculations"]}, "opposite_growth": {"chemical_potentials_from_elements_at_0_K_eV": {"Li": -0.92, "K": 0.0}, "in_equilibrium_with": ["solid K₃AlP₂ (structure by analogy)"], "adds_to_formation_energy_eV": 0.7}, "unpaired_electrons": {"0": 0, "-1": 1}}, "ground_state": {"method": "r²SCAN", "program": "our DFT code", "energy_above_hull_meV_per_atom": 0, "magnetic_order": "none"}, "notes_on_the_results": {"notes": ["Aligned by the mean electrostatic potential, HSE06's valence-band top lies 0.31 eV below r²SCAN's, and its conduction-band bottom 0.05 eV above r²SCAN's, whose gap is 2.28 eV with the supercell's settings. Unless it is said below, a deep level stays put while those edges move, so its depth changes by that edge's shift.", "No positive state was found to be stable in the gap (though the crossing (+2/0) lies only 0.38 eV inside the valence band).", "At a charge of 0, it has 5 P at 2.73 to 3.36 Å, 2 Al at 2.78 Å and 2 Li at 2.86 Å, where K had 2 Li at 3.29 Å, 6 P at 3.29 to 3.89 Å, 2 Al at 3.43 Å and 6 K at 3.79 to 4.13 Å (of which 6 K are now 4.08 to 4.37 Å away and 1 P is now 4.45 Å away), and lies 0.9 Å off the site. At a charge of −1, with one unpaired electron and 53% of the atoms' spin on one Li and three K, it has 4 P at 2.73 to 3.28 Å, 2 Al at 2.86 to 2.89 Å, 2 Li at 3.01 to 3.04 Å and 5 K at 3.75 to 4.32 Å, where K had 2 Li at 3.29 Å, 6 P at 3.29 to 3.89 Å, 2 Al at 3.43 Å and 6 K at 3.79 to 4.13 Å (of which 1 K is now 4.09 Å away and 2 P are now 3.60 to 4.40 Å away), and lies 0.7 Å off the site.", "At a charge of +2 it or the atoms near it can rearrange, but the best such structure that was found misses being stable by 0.75 eV where it comes nearest: it has 5 P at 2.69 to 3.46 Å, 2 Li at 2.73 to 2.77 Å, 2 Al at 2.86 to 3.51 Å and 3 K at 3.86 to 4.04 Å, where K had 2 Li at 3.29 Å, 6 P at 3.29 to 3.89 Å, 2 Al at 3.43 Å and 6 K at 3.79 to 4.13 Å (of which 3 K are now 4.00 to 4.42 Å away and 1 P is now 4.36 Å away), and lies 0.8 Å off the site, and 2 P atoms have moved 0.9 Å towards the defect's site, and two P have formed a bond of 2.38 Å.", "At a charge of −2, where it isn't stable, the last carriers may be the band's own, which only so small a cell holds near the defect. An electron that might trap itself beside it wasn't sought. Only the nearest neighbours are listed, so longer bonds may be left out. HSE06 often makes so wide a gap too narrow, by a few tenths of an eV or, in the widest, by over 2 eV, so levels may lie further from one edge or both than is given, and one just inside the true gap may be missed. The edges' error also passes into the formation energies of charged states, and of those with a shallow or localised carrier."], "on_the_method": {"known_error": "This sort of defect wasn't checked systematically, but donors' levels deeper than 0.1 eV were 0.4 eV from measured ones on average, and anion vacancies' 0.6 eV; formation energies were 0.5 eV off for Schottky and Frenkel pairs, nearly all in halides, and a like calculation of neutral oxygen vacancies was 0.8 eV off."}}, "run_times": {"this_property": ["Our DFT code, r²SCAN single point (12 atoms, 32 k-points): 4 s on 4 vCPUs (AMD EPYC).", "Our DFT code, HSE06 single point with band energies (12 atoms, 32 k-points, bands at 8 k-points): 2.7 min on 16 vCPUs (Intel Xeon).", "Our DFT code, r²SCAN single point with band energies (12 atoms, 64 k-points, bands at 4 k-points): 10 s on 4 vCPUs (Intel Xeon).", "Our DFT code, r²SCAN DFPT Γ-point phonons, permittivity and Born charges with their ground state (12 atoms, 64 k-points, further k-points of its own for the field's response): 33 s on 4 vCPUs (AMD EPYC).", "pydefect, finite-size charge corrections, 19 runs: 1 to 3 s each on 4 vCPUs (AMD EPYC), summing to 52 s.", "Its runs, timed or not, include those on the perfect crystal, and any on an element, but not those behind its hull of competing phases."]}}